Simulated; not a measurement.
{"material": "amorphous Co₇₇Ta₁₆B₇", "nominal_atomic_percent": {"B": 7.0, "Co": 77.0, "Ta": 16.0}, "how_its_cells_were_made": "The learned potential PET-OMat-S 1.0 cooled 4 melts of about 100 atoms (starting temperature 3800 to 4200 K) at 110 to 120 K/ps, with its pressure corrected to DFT's, to 45% of their starting temperature, and then to 300 K in a few ps. VASP, in r²SCAN at one k-point, with collinear spin from a ferromagnetic start, then relaxed each glass's atoms and volume at 0 K. So fast a quench leaves more disorder than a real glass has, and the composition may really crystallise or unmix.", "cell": "Number 4 of 4. One cell's values scatter about the glass's.", "atoms_in_the_cell": {"B": 7, "Co": 77, "Ta": 16}, "structure": {"method": "A learned potential's quench, relaxed in r²SCAN by VASP.", "cubic_cell_side_angstrom": 10.507, "positions_angstrom": {"B": [[1.48, 7.72, 2.12], [4.31, 8.92, 9.71], [6.76, 5.51, 5.81], [2.97, 10.2, 7.08], [1.04, 0.63, 1.98], [7.83, 6.64, 0.7], [6.06, 4.83, 2.16]], "Co": [[9.01, 9.01, 2.5], [5.04, 9.08, 2.07], [4.52, 4.78, 8.44], [6.74, 5.67, 8.04], [7.27, 8.73, 1.15], [10.36, 5.11, 0.7], [2.11, 4.08, 7.37], [0.87, 2.68, 8.6], [1.18, 6.71, 3.91], [2.23, 5.91, 1.75], [8.46, 3.38, 8.28], [2.82, 10.33, 2.69], [9.69, 0.58, 3.02], [6.82, 10.5, 5.93], [5.22, 7.55, 4.32], [8.13, 2.36, 6.09], [9.91, 0.87, 5.57], [6.32, 3.68, 6.75], [4.5, 6.35, 2.1], [8.42, 2.37, 2.06], [4.84, 7.32, 8.41], [9.3, 0.27, 0.71], [0.12, 9.44, 9.31], [9.84, 2.79, 4.11], [1.21, 1.34, 3.97], [0.72, 7.23, 7.64], [4.72, 1.23, 2.1], [7.15, 7.55, 9.43], [8.59, 5.53, 9.63], [3.22, 5.75, 4.3], [6.11, 5.51, 0.17], [0.78, 1.23, 10.48], [2.69, 6.15, 8.02], [4.3, 3.95, 0.31], [7.73, 1.13, 4.09], [6.38, 3.61, 9.37], [1.11, 5.62, 6.04], [8.07, 4.64, 1.39], [9.55, 3.12, 10.3], [5.82, 2.38, 4.52], [6.94, 0.43, 1.97], [6.79, 6.73, 2.39], [1.89, 1.69, 6.36], [4.29, 0.01, 8.52], [8.58, 9.63, 7.27], [0.14, 2.52, 1.81], [10.4, 3.22, 6.45], [7.9, 6.65, 4.42], [2.48, 2.13, 1.8], [0.2, 4.99, 8.61], [3.17, 8.09, 3.34], [9.28, 8.0, 0.22], [2.69, 10.18, 5.13], [8.1, 9.86, 9.55], [9.08, 7.52, 8.21], [10.01, 5.09, 4.47], [1.83, 0.51, 8.52], [1.66, 3.59, 4.86], [5.09, 1.77, 10.31], [6.23, 2.96, 1.52], [7.0, 8.94, 3.65], [6.28, 9.3, 8.21], [3.01, 8.23, 0.86], [3.62, 6.18, 10.21], [4.49, 1.22, 6.34], [3.4, 1.83, 4.22], [1.13, 4.29, 2.83], [2.62, 8.6, 8.66], [8.87, 9.42, 4.9], [5.85, 10.14, 10.45], [0.73, 9.31, 1.21], [5.35, 7.69, 0.28], [4.87, 6.22, 6.33], [9.99, 7.47, 5.53], [4.7, 9.15, 6.47], [7.62, 1.74, 10.34], [5.57, 5.25, 4.16]], "Ta": [[7.01, 7.83, 6.35], [6.5, 1.31, 8.07], [9.58, 1.15, 8.29], [1.05, 7.05, 10.17], [1.85, 3.93, 0.03], [3.98, 3.78, 5.8], [2.72, 7.72, 5.91], [5.01, 10.33, 4.22], [0.64, 9.57, 6.79], [3.97, 3.81, 2.84], [3.04, 0.13, 0.2], [8.88, 5.35, 6.69], [3.6, 2.4, 8.51], [0.75, 9.16, 3.88], [7.69, 4.11, 3.96], [9.68, 6.62, 2.45]]}}, "density": {"method": "The volume that VASP's r²SCAN gave after the learned potential's quench.", "known_error": "Against 31 measured amorphous metals it was 3% high on average, and its root-mean-square error in a change was 9%.", "g_per_cm3": 10.7}}